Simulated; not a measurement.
{"formula": "BaCaZnP2", "space_group": "Cmc2_1", "property": "surface energy and band edges", "of": {"face": "(0 0 1)", "terminations": ["half a plane of Ca, with Zn at 1.10 Å beneath it as cut", "half a plane of Ca, with BaP at 1.42 Å beneath it as cut"]}, "method": {"name": "r²SCAN+rVV10 on a slab", "program": "dft"}, "notes": ["The cut leaves half of one plane on each side, and a face that ends in a whole plane can have very different values.", "The slab's two sides differ, so its energy and stress are their means, and any pair of numbers is in the order of the terminations.", "The slab is bare and stoichiometric. A learned potential (PET-OMat) chose its cut."], "caution": "Some of these results are doubtful; see the notes after them.", "values": {"mean_surface_energy_J_per_m2": null, "ionisation_energy_eV": null, "electron_affinity_eV": null}, "structure": {"cell": {"a": 4.205, "b": 16.826, "c": 6.932}, "sites": [["Ba", "4a", 0, 0.2021, 0], ["Ca", "4a", 0, 0.0251, 0.2988], ["Zn", "4a", 0, 0.4114, 0.1404], ["P", "4a", 0, 0.1563, 0.5543], ["P", "4a", 0, 0.446, 0.5078]], "relaxed_in": "r²SCAN+rVV10", "starting_structure": "a calculated one from the Open Quantum Materials Database", "slab": {"atoms": 60, "thickness_A": 20.8, "surface_cell": {"a": 8.41, "b": 8.67, "gamma": 104.0}}}, "ground_state": {"method": "r²SCAN+rVV10", "program": "dft", "energy_above_hull_meV_per_atom": 0, "magnetic_order": "none"}, "notes_on_the_results": {"notes": ["As cut, the slab seems to have an electric field inside, from a polar cut or from charge that passes between its sides, and it wasn't relaxed. Another termination of this face needn't have one. Such a field tilts a slab's levels, and makes its energy depend on its thickness. So its figures are unreliable, and none is given as a value.", "The cut breaks 7.1 Ca–P (2.83 to 2.95 Å), 2.8 Ba–P (3.18 Å) and 2.8 Zn–P (2.61 Å) bonds per nm², besides 2.8 Ba–P (3.92 Å) and 2.8 Ca–Zn (3.05 Å) contacts, for the two new faces together.", "The remaining notes are on the crystal's structure and ground state.", "At its size, the gap in r²SCAN+rVV10 is typically 20 to 40% too narrow, by our tests, and can be under half the real one."], "on_the_method": {"known_error": "None applies, since it gives no value."}}, "run_times": {"this_property": ["The learned potential PET-OMat, first guess at the structure, which DFT may not use (10 atoms): 12 s on 4 vCPUs (AMD EPYC).", "The learned potential PET-OMat, screening and relaxations of candidate slabs, 4 runs (at most 128 atoms): from 41 s (1 face) to 4.8 min (13 faces) on 16 vCPUs (AMD EPYC), summing to 8.2 min.", "r²SCAN+rVV10 single point, 16 runs: from 13 s (10 atoms, 160 k-points) to 3.4 min (60 atoms, 49 k-points, cell with vacuum) on 16 vCPUs (AMD EPYC), summing to 16 min.", "r²SCAN+rVV10 single point, 4 runs: from 21 s (10 atoms, 140 k-points) to 30 s (10 atoms, 147 k-points) on 4 vCPUs (AMD EPYC), summing to 98 s.", "r²SCAN+rVV10 relaxation in a fixed cell, 4 runs (cell with vacuum): from 14 s (20 atoms, 24 k-points, 4 steps) to 1.9 min (80 atoms, 8 k-points, 6 steps) on 16 vCPUs (AMD EPYC), summing to 3.7 min.", "r²SCAN+rVV10 single point with band energies, 2 runs (cell with vacuum): 51 s (30 atoms, 35 k-points, bands at 26 k-points) and 1.9 min (80 atoms, 10 k-points, bands at 14 k-points) on 16 vCPUs (AMD EPYC).", "r²SCAN+rVV10 single point with band energies, 2 runs (10 atoms, bands at 1 k-point): 12 s (80 k-points) and 16 s (135 k-points) on 4 vCPUs (AMD EPYC).", "HSE06 single point (10 atoms, 80 k-points): 27 s on 16 vCPUs (AMD EPYC).", "HSE06 single point, 2 runs (cell with vacuum): 38 s (20 atoms, 12 k-points) and 2.4 min (50 atoms, 3 k-points) on 16 vCPUs (AMD EPYC).", "Together these used 9.1 vCPU-hours.", "These runs were for 5 cuts of its faces together."]}}